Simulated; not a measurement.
{"formula": "CrBO3", "space_group": "R-3c", "property": "Raman spectrum", "method": {"name": "harmonic modes at Γ, from force constants by displacements in r²SCAN+U, and Raman tensors by perturbation theory in PBEsol, with Placzek's formula for a powder's areas at 532 nm and 300 K, off resonance", "program": "The DFT code, with our own scripts for the modes, their symmetries and their areas", "known_error": "In our tests on 11 magnets with a gap, ten of them with a U, half of 62 measured Raman lines were met within 1.2%, and nine in ten within 3.8%."}, "notes": ["Strongest means of largest area. Widths aren't calculated, and a narrow line may stand taller.", "At third order the DFT code takes a magnet only in a GGA without a U, whose gap is usually far too narrow, and the response may then be several times too large. So the lines' areas, the permittivity and any longitudinal frequency are unsettled, and nothing that rests on them counts as a value.", "Only a few kinds of bond are examined in naming a mode's motion, so it may also stretch others.", "Scattering by magnons is left out.", "The remaining notes are on the crystal's structure and ground state.", "In our tests on oxides, the gap in r²SCAN with a U missed measured ones by 0.5 eV on average, and was about as often too wide as too narrow.", "r²SCAN+U can choose the wrong magnetic order, or give one to a crystal that really has none."], "caution": "Some of these results are doubtful; see the notes after them.", "values": {"lines_allowed_by_symmetry": 5, "strongest_line_cm-1": null, "strongest_line_percent_of_area": null, "strongest_line_efficiency_1e-9_per_cm_per_sr": null, "total_efficiency_1e-9_per_cm_per_sr": null, "lines": [{"frequency_cm-1": 304, "symmetry": "Eg", "area_percent_of_strongest": null, "kinetic_energy_and_motion": "O 87%; shifts BO₃ groups"}, {"frequency_cm-1": 454, "symmetry": "Eg", "area_percent_of_strongest": null, "kinetic_energy_and_motion": "O 93%; turns BO₃ groups"}, {"frequency_cm-1": 673, "symmetry": "Eg", "area_percent_of_strongest": null, "kinetic_energy_and_motion": "O 94%; bends BO₃ groups"}, {"frequency_cm-1": 935, "symmetry": "A1g", "area_percent_of_strongest": null, "kinetic_energy_and_motion": "O 100%; stretches B–O symmetrically"}, {"frequency_cm-1": 1263, "symmetry": "Eg", "area_percent_of_strongest": null, "kinetic_energy_and_motion": "B 74%, O 26%; stretches B–O antisymmetrically"}], "optical_modes_by_where_symmetry_allows_them": {"Raman": "A1g + 4Eg", "infrared": "3A2u + 5Eu", "neither Raman nor infrared": "2A1u + 3A2g"}, "mean_electronic_permittivity_in_PBEsol": null}, "structure": {"cell": {"a": 4.585, "c": 14.305}, "sites": [["Cr", "6b", 0, 0, 0], ["B", "6a", 0, 0, 0.25], ["O", "18e", 0.3, 0, 0.25]], "relaxed_in": "r²SCAN+U (U = 1 eV on Cr)", "starting_structure": "a measured one from the Crystallography Open Database"}, "ground_state": {"method": "r²SCAN+U", "program": "dft", "energy_above_hull_meV_per_atom": 0, "magnetic_order": "ferromagnetic", "kind_of_order_is_decided_in_this_method": false}, "notes_on_the_results": {"notes": ["By the unsettled areas, the line of largest area, at 1263 cm⁻¹ and of symmetry Eg, has an efficiency of 237 × 10⁻⁹ per cm and steradian, and 55% of the area of all the lines. Together, they have 428 × 10⁻⁹ per cm and steradian.", "With a least direct gap of only 1.37 eV in PBEsol, the Raman strengths are rough, and in our test a gap of 1.2 eV gave ZnO the wrong strongest line. They grow fast as a gap narrows, so any error in the gap shows in them, and a laser of 2.33 eV that is near the real gap, or above it, gives other strengths, by resonance.", "A separate calculation of its harmonic spectrum, by frozen waves, found no imaginary mode at its own wavevectors.", "The remaining notes are on the crystal's structure and ground state.", "The magnetic order is undecided, since the lowest states are too close to rank with confidence.", "The gap depends on the order: in r²SCAN+U and on the same k-points, another state, with opposed spins and no net moment, has a gap that is 0.26 eV wider."]}, "run_times": {"this_property": ["r²SCAN+U finite-difference Γ-point phonons with their ground state (10 atoms, 196 k-points, spin-polarised): 1.7 min on 16 vCPUs (Intel Xeon).", "PBEsol single point, 3 runs (10 atoms, spin-polarised): from 3 s (100 k-points) to 6 s (448 k-points) on 4 vCPUs (AMD EPYC), summing to 13 s.", "PBEsol DFPT Raman tensors and χ⁽²⁾ with their ground state (10 atoms, 5×5×5 k-mesh, 6×6×6 k-mesh for the field's response in a reduced basis, spin-polarised): 5.4 min on 16 vCPUs (Intel Xeon).", "PBEsol single point with band energies, 3 runs (10 atoms, 448 k-points, spin-polarised): from 7 s (bands at 41 k-points) to 9 s (bands at 91 k-points) on 4 vCPUs (AMD EPYC), summing to 24 s.", "Together these used 1.9 vCPU-hours."]}}